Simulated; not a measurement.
{"formula": "SrSn2As2", "space_group": "R-3m", "property": "vacancy", "of": {"defect": "As vacancy", "charge": 0}, "method": {"name": "r²SCAN+rVV10 supercell, relaxed in a fixed cell", "program": "dft", "known_error": "In 25 pure metals the vacancy's energy was 0.3 eV from the measured one on average and up to 1.1 eV off; no alloy or metallic compound was checked, and of magnetic compounds only two oxides, whose O vacancies were 0.3 and 0.9 eV too high."}, "notes": ["It is in a supercell of 50 atoms that repeats every 11.0 Å.", "Its cell was run without spin, so no moment was looked for. The defect shifts the Fermi level of so small a cell, so the energy can lie 0.5 eV above a lone defect's.", "In the compound the chemical potential of As is at most its element's, and wherever it is lower, the vacancy costs less by as much.", "The values leave out spin–orbit coupling."], "caution": "The crystal's structure or ground state is in some doubt; see the notes after the results.", "structure": {"cell": {"a": 4.225, "c": 26.698}, "sites": [["Sr", "3a", 0, 0, 0], ["Sn", "6c", 0, 0, 0.2088], ["As", "6c", 0, 0, 0.4072]], "relaxed_in": "r²SCAN+rVV10", "starting_structure": "a measured one from the Crystallography Open Database"}, "values": {"formation_energy_with_its_atom_put_in_its_element_eV": 2.41, "the_same_with_no_atom_moved_eV": 2.73, "element_as": "grey As (space group R-3m)", "change_of_net_moment_muB": null}, "ground_state": {"method": "r²SCAN+rVV10", "program": "dft", "energy_above_hull_meV_per_atom": 0, "magnetic_order": "none"}, "notes_on_the_results": {"notes": ["Relaxing moves the nearest atoms: 3 Sn by 0.26 Å inwards on average; 3 Sr by 0.01 Å inwards on average.", "A learned potential (PET-OMat) gave DFT its first guess, and found no other low minimum by pushing the atoms around this vacancy. From the undistorted crystal, DFT reached the same energy.", "The remaining notes are on the crystal's structure and ground state.", "The ground state's bands, in r²SCAN+rVV10, touch or overlap only slightly, and that functional can close a real gap."]}, "run_times": {"this_property": ["The learned potential PET-OMat, relaxations of a supercell with a vacancy (49 atoms, 1 defect position): 24 s on 16 vCPUs (Intel Xeon).", "r²SCAN+rVV10 relaxation in a fixed cell, 3 runs (18 k-points): from 68 s (50 atoms, 4 steps) to 97 s (49 atoms, 7 steps) on 16 vCPUs (AMD EPYC), summing to 4.0 min.", "r²SCAN+rVV10 single point, 2 runs (5 atoms): 12 s (180 k-points) and 48 s (1,200 k-points) on 4 vCPUs (AMD EPYC).", "r²SCAN+rVV10 single point, 2 runs (49 atoms): 43 s (18 k-points) and 4.4 min (120 k-points) on 16 vCPUs (AMD EPYC).", "Together these used 2.6 vCPU-hours.", "Its runs, timed or not, include those on the perfect crystal, but not any shared ones behind its element's energy."]}}